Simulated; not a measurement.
{"formula": "Sc4PdZn2Ga", "space_group": "R-3m", "property": "electric field gradients and quadrupole couplings", "method": {"name": "r²SCAN", "program": "our DFT code", "known_error": "In our tests on 74 crystals, 83 quadrupole couplings of various elements lay typically 10% from the measured ones, and within 25% four times in five, though small ones can be far off."}, "notes": ["The gradients are for atoms at rest. Vzz is the tensor's principal value of largest size. A coupling is the size of eQVzz/h, for the isotope's tabulated quadrupole moment Q (Stone, IAEA, INDC(NDS)-0833, 2021). A site's number counts its element's sites in the structure's order.", "The gradient at Pd is what is left of large parts that cancel. In our repeats of gradients over 0.3 × 10²¹ V/m² that passed our other checks, our DFT code's and VASP's sizes differed by over a quarter at 3 of 36 sites of Pd and 12 of 55 of Pt."], "caution": "Some of these results are doubtful; see the notes after them.", "structure": {"cell": {"a": 4.701, "c": 22.991}, "sites": [["Sc", "6c", 0, 0, 0.124], ["Sc", "6c", 0, 0, 0.3741], ["Pd", "3a", 0, 0, 0], ["Zn", "6c", 0, 0, 0.25], ["Ga", "3b", 0, 0, 0.5]], "relaxed_in": "r²SCAN", "starting_structure": "a calculated one from the Alexandria database"}, "values": {"sites": {"Sc1": {"Vzz_1e21_V_per_m2": -0.65, "asymmetry": 0.0, "isotope": "45Sc", "quadrupole_coupling_size_MHz": 3.48, "highest_NQR_line_MHz": 0.745}, "Sc2": {"Vzz_1e21_V_per_m2": 0.93, "asymmetry": 0.0, "isotope": "45Sc", "quadrupole_coupling_size_MHz": 4.94, "highest_NQR_line_MHz": 1.06}, "Pd": {"Vzz_1e21_V_per_m2": 0.89, "asymmetry": 0.0, "isotope": "105Pd", "quadrupole_coupling_size_MHz": 14.2, "highest_NQR_line_MHz": 4.26}, "Zn": {"Vzz_1e21_V_per_m2": 0.63, "asymmetry": 0.0, "isotope": "67Zn", "quadrupole_coupling_size_MHz": 1.85, "highest_NQR_line_MHz": 0.555}, "Ga": {"Vzz_1e21_V_per_m2": -1.03, "asymmetry": 0.0, "Vzz_axis": "along c (towards a neighbouring Sc)", "isotope": "69Ga", "quadrupole_coupling_size_MHz": 4.26, "highest_NQR_line_MHz": 2.13}}}, "ground_state": {"method": "r²SCAN", "program": "our DFT code", "energy_above_hull_meV_per_atom": 5, "magnetic_order": "none"}, "notes_on_the_results": {"notes": ["By Löwdin's projections, Ga's p orbital along the axis of Vzz holds 1.06 electrons, and the two across it 1.04 each on average. These counts move charge from anions to cations, so they compare only between sites with like neighbours, and to about 0.03 electron. In our tests an imbalance of under 0.2 electron followed the gradient poorly.", "At Sc1, Sc2, Pd and Zn, a coarser mesh of k-points may change the gradient by up to a quarter, or by 0.04 × 10²¹ V/m² where it is small."]}, "run_times": {"this_property": ["Our DFT code, r²SCAN single point with electric field gradients, 2 runs (8 atoms): 9 s (1,372 k-points) and 15 s (2,916 k-points) on 16 vCPUs (AMD EPYC).", "Our DFT code, r²SCAN single point (8 atoms, 784 k-points): 21 s on 4 vCPUs (AMD EPYC).", "Together these used 7.8 vCPU-minutes."]}}